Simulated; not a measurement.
{"material": "amorphous Sb₄₃Te₅₇", "nominal_atomic_percent": {"Sb": 43.0, "Te": 57.0}, "how_its_cells_were_made": "A learned potential (a NEP) cooled 6 melts of about 100 atoms (starting temperature 1200 K) at 2.1 to 6.3 K/ps, under 0.3 GPa, and another, PET-MAD, annealed them. VASP, in r²SCAN+rVV10 without spin, then relaxed each glass's atoms and volume at 0 K. The melts were cooled under a load, which was chosen to bring six trial glasses near their measured densities. So fast a quench leaves more disorder than a real glass has, and the composition may really crystallise or unmix.", "cell": "Number 6 of 6. One cell's values scatter about the glass's.", "atoms_in_the_cell": {"Sb": 44, "Te": 58}, "structure": {"method": "A learned potential's quench, last relaxed in r²SCAN+rVV10 by our DFT code.", "cubic_cell_side_angstrom": 15.308, "positions_angstrom": {"Sb": [[1.52, 7.73, 5.35], [14.88, 5.92, 13.36], [4.11, 9.06, 5.67], [6.89, 12.15, 6.24], [7.47, 15.07, 6.35], [14.22, 15.08, 2.2], [11.92, 6.32, 11.0], [6.88, 1.02, 10.58], [15.05, 9.0, 9.93], [14.04, 9.7, 1.81], [8.05, 3.7, 6.55], [11.46, 12.02, 4.47], [0.02, 15.29, 8.7], [6.92, 4.85, 12.96], [11.23, 8.86, 7.25], [2.62, 10.87, 7.5], [10.21, 10.05, 12.81], [11.18, 2.35, 1.58], [7.49, 1.21, 15.02], [14.49, 5.67, 7.28], [10.86, 13.68, 14.94], [0.36, 3.53, 3.54], [2.76, 5.06, 10.81], [6.27, 0.27, 3.34], [2.56, 8.44, 0.04], [2.79, 0.1, 13.62], [14.73, 6.14, 10.47], [6.32, 5.38, 4.91], [2.01, 4.26, 13.52], [4.1, 3.1, 1.79], [2.61, 11.01, 11.95], [13.02, 12.19, 8.61], [6.52, 9.05, 10.65], [2.44, 14.6, 2.34], [8.53, 5.54, 8.77], [8.8, 6.89, 4.35], [1.47, 2.69, 6.2], [10.83, 1.54, 8.97], [11.36, 13.25, 10.78], [0.93, 12.54, 0.8], [6.91, 7.79, 0.3], [10.71, 5.67, 14.54], [6.24, 11.03, 2.32], [6.4, 12.69, 12.96]], "Te": [[1.43, 15.11, 6.27], [11.98, 8.33, 14.43], [5.37, 8.32, 2.67], [2.91, 5.39, 2.83], [14.98, 9.26, 7.06], [8.96, 14.47, 2.04], [8.62, 5.87, 1.42], [5.31, 2.81, 8.26], [4.99, 9.7, 12.95], [8.94, 14.71, 8.86], [5.55, 2.29, 13.07], [7.92, 11.57, 10.84], [2.02, 5.78, 7.33], [12.55, 12.68, 1.67], [1.41, 1.49, 0.96], [10.37, 14.67, 4.46], [12.79, 4.04, 12.75], [0.6, 13.63, 13.49], [8.49, 8.14, 7.28], [11.31, 5.29, 8.41], [13.25, 1.78, 3.92], [9.83, 2.53, 14.24], [8.76, 11.43, 14.89], [12.08, 8.5, 3.5], [3.35, 11.15, 0.55], [5.05, 5.77, 14.84], [5.5, 5.71, 10.65], [12.8, 14.75, 7.31], [14.23, 12.93, 5.1], [2.95, 2.36, 9.98], [12.89, 0.84, 15.18], [0.75, 9.19, 13.3], [4.99, 0.04, 7.68], [8.42, 7.67, 12.27], [14.03, 5.65, 4.47], [4.79, 12.39, 4.36], [4.94, 14.55, 0.96], [12.62, 12.07, 13.03], [0.45, 10.86, 3.81], [10.16, 9.66, 1.68], [12.4, 4.89, 1.34], [2.78, 9.08, 9.71], [4.0, 1.76, 4.29], [5.31, 6.9, 7.09], [7.13, 2.81, 2.35], [8.96, 3.03, 10.65], [0.54, 12.65, 9.63], [14.25, 2.89, 7.49], [4.23, 14.0, 11.41], [8.59, 10.67, 3.91], [8.4, 14.78, 12.63], [10.27, 4.56, 4.98], [10.36, 11.57, 7.21], [12.4, 0.52, 11.12], [0.95, 1.94, 12.3], [5.05, 12.11, 8.46], [11.94, 9.3, 9.99], [0.53, 7.5, 1.78]]}}, "density": {"method": "The volume that VASP's r²SCAN+rVV10 gave after the learned potential's quench.", "known_error": "It was about 4% under the measured density in 32 chalcogenide glasses and films.", "g_per_cm3": 5.91}, "thermal_conductivity": {"method": "Calculated by the harmonic theory of Allen and Feldman, in r²SCAN+rVV10 without spin, by our plane-wave PAW DFT code. That relaxed the cell's atoms again at its volume, to 0.003 eV/Å, and found its force constants by perturbation theory, at 300 eV and Γ. They were interpolated to 4×4×4 wavevectors. The long-ranged forces of the Born charges are left out in this cell, and the levels there are smeared by 0.05 eV. A mode's diffusivity sums its couplings to the others by the heat flux, and we gave that sum's delta function a Gaussian's standard deviation of 0.25 meV, which is four spacings of the lower half of the modes. The modes have Bose–Einstein statistics, and the structure is frozen at every temperature. Anharmonicity, the long free paths of sound waves, any electrons' heat and a film's interfaces are left out.", "known_error": "It usually reads low, and it failed its check on changes. For about 35 chalcogenide glasses and films at room temperature, it gave a median of about 0.75 of the measured value, and 0.6 to 1.15 for eight in ten. Most bulk selenides read about 0.7, as did Ge₂Sb₂Te₅, the best-measured film, while one laboratory's films and two Te-rich glasses mostly read high. It followed the changes among bulk Ge–Ga–Se glasses, but among like tellurides it did worse than assuming none. Other temperatures are unchecked, and many such glasses soften or crystallise below 600 K.", "at_300_k_w_per_m_k": 0.159, "along_x_y_and_z_at_300_k_w_per_m_k": [0.158, 0.164, 0.155], "by_temperature_w_per_m_k": {"100 K": 0.149, "150 K": 0.155, "200 K": 0.157, "250 K": 0.158, "300 K": 0.159, "400 K": 0.16, "500 K": 0.16, "600 K": 0.16}, "notes_on_the_results": {"cautions": ["Its response to a field was very uneven, or off by over 10% by the program's estimate, so it was run again without the field."]}}, "notes_on_the_results": {"remarks": ["6 of the 6 melts showed Bragg peaks at first, and ended amorphous only when cooled again, faster."]}, "run_times": ["r²SCAN+rVV10 relaxation, perturbation theory with a field and Allen–Feldman sums in our DFT code (102 atoms): 3,204 s on 16 vCPUs (AMD EPYC).", "r²SCAN+rVV10 relaxation, perturbation theory and Allen–Feldman sums in our DFT code (102 atoms): 3,182 s on 16 vCPUs (AMD EPYC)."]}